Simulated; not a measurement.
{"formula": "Zn2CoPoO6", "space_group": "C2/c", "property": "magnetic ordering temperature, exchange couplings and magnons", "method": {"name": "r²SCAN+U (U = 2.3 eV on Co) fit to collinear orders' energies, with a classical Monte Carlo", "program": "The DFT code and UppASD 6.0.2", "known_error": "On oxides and fluorides with a U it was mostly too low, and came within a quarter of the measured ordering temperature for 7 of 9 in our first test but only 1 of 11 in a second, where it gave 0.1 to 2 times the measured one, and it was far too high for a ferromagnetic iodide."}, "notes": ["These values belong to the calculated collinear order, which may well not be the real one, and another order would have others.", "The couplings are from the energies of collinear orders, with the relaxed crystal held. 14 runs were made, in cells of up to 40 atoms. The k-meshes have 80 to 180 points.", "The model leaves out anisotropy, which can hold a collinear order against a small gain.", "The Curie–Weiss temperature is much rougher than an ordering temperature, and can have the wrong sign where couplings compete.", "A coupling's neighbours are the number of such pairs that an atom of its first site has, on average.", "With the same couplings, quantum spins S would have mean-field and Curie–Weiss temperatures (S + 1)/S times as large as these classical ones.", "With a U the couplings and magnons may still be too strong. Classical spins order too low, which can hide that in the temperature.", "The values leave out spin–orbit coupling.", "The remaining notes are on the crystal's structure and ground state.", "Nearly all the compounds of Po from which the hull is built are copies of like elements' compounds, so a missing competing phase is likelier than usual.", "The ground state's two gaps alone don't show whether spin–orbit coupling has inverted the bands.", "Without spin–orbit coupling, the gap in r²SCAN+U of a compound of Pb, Bi or Po can be far wider than the real one, as it is in PbTe and Bi₂Te₃.", "r²SCAN+U can choose the wrong magnetic order, or give one to a crystal that really has none."], "caution": "The crystal's structure or ground state is in some doubt; see the notes after the results.", "structure": {"cell": {"a": 9.838, "b": 9.198, "c": 5.434, "beta": 99.18}, "sites": [["Zn", "8f", 0.1905, 0.0958, 0.3074], ["Co", "4e", 0, 0.4123, 0.25], ["Po", "4e", 0, 0.7657, 0.25], ["O", "8f", 0.1085, 0.2536, 0.102], ["O", "8f", 0.1083, 0.4091, 0.6194], ["O", "8f", 0.1322, 0.0863, 0.6357]], "relaxed_in": "r²SCAN+U (U = 2.3 eV on Co)", "starting_structure": "a guess, made by putting other elements into another crystal's structure, with its cell estimated from like compounds, by learned potentials and a fit to DFT's volumes"}, "values": {"curie_temperature_K": null, "mean_field_temperature_K": null, "curie_weiss_temperature_K": 2.6, "model_keeps_the_order": false, "magnon_bandwidth_meV": null, "mean_spins_with_what_they_induce_μB": {"Co": 3.0}, "chief_couplings": [{"pair": "Co–Co", "distance_Å": 3.16, "neighbours": 2, "J_meV": 1.59}, {"pair": "Co–Co", "distance_Å": 5.43, "neighbours": 2, "J_meV": -0.78}, {"pair": "Co–Co", "distance_Å": 6.02, "neighbours": 2, "J_meV": -0.43}, {"pair": "Co–Co", "distance_Å": 6.69, "neighbours": 2, "J_meV": -0.04}]}, "ground_state": {"method": "r²SCAN+U", "program": "dft", "energy_above_hull_meV_per_atom": 79, "magnetic_order": "ferromagnetic", "kind_of_order_is_decided_in_this_method": false}, "notes_on_the_results": {"notes": ["They are fitted to E = −Σ J e·e over pairs of unit vectors, so a positive J favours parallel spins. There are 5 couplings, out to 6.7 Å, which take in those of longer bonds. Of the couplings, 1 is too small to tell from none, and taken as none. The fit misses the energies by 0.03 meV per spin, where those energies span 4.1 meV per spin. In this method it is a metal, whose couplings can reach much further than these cells show, so the fit is rougher than an insulator's. One of the orders lies 0.95 meV per spin below the calculated order.", "All of one atom's couplings add up to: Co +0.67 meV.", "Cooled in UppASD, the model ends in a spiral with a period of about 9.7 Å, 1.3 meV per spin below this order. That gain is 79.0% of the cooled state's energy. In that state the Co–Co pairs at 5.43 Å that are parallel in this order have a mean cosine of −0.50, and the Co–Co pairs at 6.02 Å that are parallel in this order have a mean cosine of −0.99.", "In a classical Monte Carlo (UppASD) the cooled state orders at 5.0 K, against 12 K in mean field. Since that state isn't the collinear order that was calculated, neither of its temperatures is given as a value.", "The remaining notes are on the crystal's structure and ground state.", "The magnetic order is undecided, since the lowest states are too close to rank with confidence."]}, "run_times": {"this_property": ["r²SCAN+U single point, 14 runs (spin-polarised): from 66 s (20 atoms, 180 k-points) to 7.4 min (40 atoms, 90 k-points) on 16 vCPUs (Intel Xeon), summing to 45 min.", "UppASD, classical Heisenberg Monte Carlo temperature scan with the model's ground state (2 spins and 8 couplings per cell, supercells of some thousands of spins): 95 s on 16 vCPUs (AMD EPYC).", "Together these used 12 vCPU-hours."]}}